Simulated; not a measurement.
{"property": "core-level binding energies and their shifts (XPS)", "surface": "hydroxylated monoclinic HfO₂(-111), with 2.3 terminal OH and 2.3 bridging OH per nm²", "species": "AlHMe2 (hydridodimethylaluminium), adsorbed whole. 2 of its H are each bonded to 1 Hf of the surface; its Al is bonded to 2 O of the surface; 1 of its C is bonded to 1 Hf of the surface. Within the slab 1 Hf–O bond opened and 1 Hf–O bond formed.", "structure_from": "r²SCAN+rVV10 in our DFT code relaxed it, after a search with a learned potential. It's the lowest structure found in which the adsorbate stays whole, and its reactions, which may lead lower, weren't searched for. In that functional it lies at -2.74 eV from the clean slab and the free adsorbate.", "series": ["Core levels after adsorption of compounds of Al on hydroxylated monoclinic HfO₂(-111), with 2.3 terminal OH and 2.3 bridging OH per nm², changing the ligands", "Core levels after adsorption of AlHMe2 on hydroxylated crystalline oxides, changing the oxide", "Core levels after adsorption of AlHMe2 on the metals, nitrides and oxides that meet in selective deposition, changing the surface", "Core levels after adsorption of AlHMe2 on monoclinic HfO₂(-111), changing how the surface is ended"], "slab": "The slab was cut from the bulk crystal, with 3 trilayers, of which the lowest is held. Water was split on it, at places that were sought with the learned potential PET-MAD and ranked in r²SCAN+rVV10. Its back has the same ending, which is held too. Here its cell has 19 H, 78 O, 36 Hf, Al and 2 C in all, on 1.31 nm², which makes 0.76 of the added species per nm². A terminal OH can lean over to bridge two Hf at almost no change of energy, so an adsorbate can move it. On the like face of ZrO₂ every OH is bridging.", "definition": "A binding energy is the energy that takes one electron out of that atom's core shell, with the other electrons relaxed and the nuclei held, as in the main line of an X-ray photoelectron spectrum (XPS). It counts from the clean face's vacuum level, with the substrate's own lines held where they are on the clean face, as spectra are aligned in practice. A measured spectrum counts from the sample's Fermi level, and so lies several eV lower, so it's the distances between the lines here, the substrate's included, that compare with one. A shift is this line less the other, so that a positive one is a higher binding energy. Its initial-state part is the change in the depth of the shell's Kohn–Sham level without a hole, and its final-state part is the rest, which is negative where the hole is better screened. Satellites, multiplets and vibrations are left out.", "method": "Plane-wave PAW DFT in VASP 6.6.1, in r²SCAN, HSE06 and PBEsol, all on that one structure, with a cutoff of 450 eV, real-space projectors, Gaussian smearing of 0.05 eV, the Γ point, and the Coulomb kernel cut off across the vacuum. The PAW files are H, O, Hf_sv_GW, Al_GW and C. Each energy is the difference of two self-consistent total energies, with and without the hole (ΔSCF). The hole is spherical and has no spin, and the rest of the core is frozen. The runs have no spin. The electron leaves the slab. Our own classical correction turns the thin slab, with a hole in every cell, into a thick solid with one hole. It treats the hole as a charge in a layered dielectric (after Komsa and Pasquarello, Phys. Rev. Lett. 110, 095505, 2013), whose permittivity is the slab's own answer to a field in r²SCAN. With a hole the bands' fillings are held, with few or no empty bands, so VASP's warnings of too few bands and of their order are expected. The energy is minimised until a step gains under 3 meV, or for at most 16 steps (twice, if those still gain over 30), in PBEsol from the ground state's orbitals, and then in each other functional from the last one's. That aims at the state which grows out of the ground state, though where the hole pulls an empty level down, electrons can drift into it. Charges are Bader's, from critic2, and count the hole's own. They're only a rough guide to a shift, since a hole makes its atom's basin swell, and the border between two atoms of one element moves easily. So a species' gain of Bader electrons overstates what the hole draws from the slab, most of all where its atom is bonded to the surface. A bond here is a distance within about 0.4 Å of the sum of two covalent radii.", "scale": "The calculation gives only differences, so each functional is made to match one measured line of each element, which no shift depends on: Al 2p3/2 at 72.7 eV from the Fermi level in aluminium (as given by Preobrajenski et al., 2021), with HSE06 made to match r²SCAN on AlCl3 gas instead; C 1s at 290.84 eV in CH4 gas (as given by Wang and Chong, 2025); Hf 4f7/2 at 14.2 eV from the Fermi level in hafnium (as given by the X-Ray Data Booklet), with HSE06 made to match r²SCAN on HfCl4 gas instead; O 1s at 539.9 eV in H2O gas (as given by Ozaki et al., 2016). ", "known_errors": "Our lab check was on OH, water and small molecules on oxides, half of them on TiO₂. r²SCAN missed 14 measured shifts between two lines of one element in one sample by 0.30 eV on average, or 11% of their mean size (HSE06 by 0.31 eV and PBEsol by 0.29 eV), and by 1.1 at most, and had the right sign in 14 of the 14 of 0.2 eV or more. It missed 4 distances between lines of unlike elements by 0.34 eV on average, or 0.16% (HSE06 by 0.26 eV and PBEsol by 0.53 eV), and by 0.5 at most. That met our own marks. It had no case like this one, with such a species on this sort of substrate, so these values' errors may be larger. A transition metal's own line in a compound is less sure: r²SCAN missed 6 measured shifts of Ti, Cr, Fe and Co between gases by 0.45 eV on average, or 18% (HSE06 by 0.30 eV). The scale of Al and Hf is set in a metallic crystal, and carries over to other materials less well. On such scales r²SCAN's binding energies of gases were off from measurements by -0.1 to +0.1 eV for Sn, -1.2 to -0.3 eV for Ti, -1.1 to -0.3 eV for Cr, +0.3 to +0.4 eV for Fe and +0.2 to +0.9 eV for Co (at most 0.3%), and no other element was tested. A distance between such a line and another element's has that error too, and shifts between like compounds should be surer. On the molecules by which we chose the PAW files, r²SCAN's shifts differed on average from those of all-electron PySCF, whose whole core relaxes, by 0.15 eV for Al (6%; 6 molecules; 0.09 eV in the final-state part alone), 0.05 eV for C (1%; 10 molecules; 0.03 eV in the final-state part alone), 0.04 eV for Hf (2%; 3 molecules; 0.25 eV in the final-state part alone) and 0.03 eV for O (2%; 8 molecules; 0.05 eV in the final-state part alone). In tests on a few insulators and semiconductors, a line moved by 0.03 eV on average and 0.16 at most with the holes twice as far apart, at the same coverage (21 holes, in PBEsol); by 0.03 eV on average and 0.10 at most with a thicker slab (9 holes, in PBEsol); by 0.01 eV on average and 0.08 at most with a finer k-mesh (15 holes, in PBEsol); by 0.03 eV on average and 0.13 at most with a cutoff of 600 eV and exact projectors (9 holes, in r²SCAN). Between our thin slabs of one compound, the distance of the substrate's own lines from each other varies by up to about 0.4 eV (0.7 in SrTiO₃). No shift of a surface species from a free molecule was checked against measurements, and such a one also has the error of the face's vacuum level. The lines are for this coverage, and include the field of the species in the other cells. In three PBEsol tests outside metals, a quarter of the coverage moved a line by 0.14 to 0.37 eV, or 14 to 27% of the species' change to the vacuum level. A line also depends on its structure: bonds 0.02 Å shorter moved one molecule's Hf 4f by 0.22 eV.", "not_calculated": "The lines of 1 further sort of atom in or beside the species.", "substrate": {"about": "Its own lines are of a hole on one atom near the clean slab's middle, which is only 5 Å under its outermost atoms, moved by their initial-state shifts to the mean of that element's atoms there.", "binding_energy_eV": {"Hf 4f7/2": {"r²SCAN": 21.33, "HSE06": 21.31, "PBEsol": 20.97}, "O 1s": {"r²SCAN": 535.2, "HSE06": 535.2, "PBEsol": 535.35}}, "standard_deviation_of_those_atoms'_levels_in_r²SCAN_eV": {"Hf": 0.05, "O": 0.21}, "electronic_permittivity_in_the_slab's_middle_in_r²SCAN": 4.5, "change_of_the_vacuum_level_from_the_clean_face's_in_r²SCAN_eV": 0.17}, "lines": [{"line": "Al 2p3/2", "atom": "Al1", "which_is": "Al in AlHMe2, bonded to H and 2 C, and to 2 O of the surface", "atoms_like_it_with_itself": 1, "bond_lengths_ang": {"H": [1.78], "C": [1.98, 2.06], "surface O": [1.86, 1.96]}, "height_over_the_clean_face's_outermost_heavy_atom_ang": 0.5, "binding_energy_eV": {"r²SCAN": 78.15, "HSE06": 78.13, "PBEsol": 78.0}, "shifts": [{"from": "free AlHMe2's Al bonded to H and 2 C", "eV": {"r²SCAN": -1.65, "HSE06": -1.63, "PBEsol": -1.78}, "initial-state_part_in_r²SCAN_eV": -0.02, "final-state_part_in_r²SCAN_eV": -1.63}], "in_r²SCAN": {"bader_charge_without_and_with_the_hole_e": [2.38, 2.52], "species'_gain_of_bader_electrons_with_the_hole": 0.32, "correction_for_the_hole's_images_already_included_eV": 2.62}}, {"line": "C 1s", "atom": "C2", "which_is": "C in AlHMe2, bonded to 3 H and Al, and to Hf of the surface", "atoms_like_it_with_itself": 1, "bond_lengths_ang": {"H": [1.09, 1.1, 1.1], "Al": [2.06], "surface Hf": [2.6]}, "height_over_the_clean_face's_outermost_heavy_atom_ang": 0.8, "binding_energy_eV": {"r²SCAN": 288.24, "HSE06": 288.29, "PBEsol": 288.32}, "shifts": [{"from": "free AlHMe2's C bonded to 3 H and Al", "eV": {"r²SCAN": -1.41, "HSE06": -1.38, "PBEsol": -1.43}, "initial-state_part_in_r²SCAN_eV": 0.11, "final-state_part_in_r²SCAN_eV": -1.52}], "in_r²SCAN": {"bader_charge_without_and_with_the_hole_e": [-0.71, -1.37], "species'_gain_of_bader_electrons_with_the_hole": 0.19, "correction_for_the_hole's_images_already_included_eV": 2.64}}, {"line": "C 1s", "atom": "C3", "which_is": "C in AlHMe2, bonded to 3 H and Al", "atoms_like_it_with_itself": 1, "bond_lengths_ang": {"H": [1.1, 1.1, 1.1], "Al": [1.98]}, "height_over_the_clean_face's_outermost_heavy_atom_ang": 2.4, "binding_energy_eV": {"r²SCAN": 287.74, "HSE06": 287.8, "PBEsol": 287.87}, "shifts": [{"from": "free AlHMe2's C bonded to 3 H and Al", "eV": {"r²SCAN": -1.91, "HSE06": -1.88, "PBEsol": -1.88}, "initial-state_part_in_r²SCAN_eV": -0.83, "final-state_part_in_r²SCAN_eV": -1.08}], "in_r²SCAN": {"bader_charge_without_and_with_the_hole_e": [-0.6, -1.3], "species'_gain_of_bader_electrons_with_the_hole": 0.16, "correction_for_the_hole's_images_already_included_eV": 2.92}}, {"line": "Hf 4f7/2", "atom": "Hf4", "which_is": "surface Hf bonded to 6 O and H, and to C of the species", "atoms_like_it_with_itself": 1, "bond_lengths_ang": {"O": [2.05, 2.11, 2.11, 2.12, 2.16, 2.27], "H": [2.32], "species C": [2.6]}, "height_over_the_clean_face's_outermost_heavy_atom_ang": -1.8, "binding_energy_eV": {"r²SCAN": 21.42, "HSE06": 21.42, "PBEsol": 21.05}, "shifts": [{"from": "the substrate's own line", "eV": {"r²SCAN": 0.1, "HSE06": 0.11, "PBEsol": 0.08}, "initial-state_part_in_r²SCAN_eV": 0.06, "final-state_part_in_r²SCAN_eV": 0.04}], "in_r²SCAN": {"bader_charge_without_and_with_the_hole_e": [2.63, 2.76], "correction_for_the_hole's_images_already_included_eV": 2.33}}, {"line": "O 1s", "atom": "O5", "which_is": "surface O bonded to 3 Hf, and to Al of the species", "atoms_like_it_with_itself": 1, "bond_lengths_ang": {"Hf": [2.16, 2.17, 2.26], "species Al": [1.96]}, "height_over_the_clean_face's_outermost_heavy_atom_ang": -1.4, "binding_energy_eV": {"r²SCAN": 535.15, "HSE06": 535.15, "PBEsol": 535.28}, "shifts": [{"from": "the substrate's own line", "eV": {"r²SCAN": -0.05, "HSE06": -0.05, "PBEsol": -0.07}, "initial-state_part_in_r²SCAN_eV": -0.26, "final-state_part_in_r²SCAN_eV": 0.21}], "in_r²SCAN": {"bader_charge_without_and_with_the_hole_e": [-1.44, -0.88], "correction_for_the_hole's_images_already_included_eV": 2.38}}, {"line": "Hf 4f7/2", "atom": "Hf6", "which_is": "surface Hf bonded to H and 6 O", "atoms_like_it_with_itself": 1, "bond_lengths_ang": {"H": [2.01], "O": [2.04, 2.12, 2.12, 2.16, 2.16, 2.17]}, "height_over_the_clean_face's_outermost_heavy_atom_ang": -2.1, "binding_energy_eV": {"r²SCAN": 21.32, "HSE06": 21.31, "PBEsol": 20.96}, "shifts": [{"from": "the substrate's own line", "eV": {"r²SCAN": -0.01, "HSE06": 0.0, "PBEsol": -0.02}, "initial-state_part_in_r²SCAN_eV": -0.02, "final-state_part_in_r²SCAN_eV": 0.01}], "in_r²SCAN": {"bader_charge_without_and_with_the_hole_e": [2.58, 2.69], "correction_for_the_hole's_images_already_included_eV": 2.33}}, {"line": "O 1s", "atom": "O7", "which_is": "surface O bonded to H and Hf, and to Al of the species", "atoms_like_it_with_itself": 1, "bond_lengths_ang": {"H": [0.96], "Hf": [2.13], "species Al": [1.86]}, "height_over_the_clean_face's_outermost_heavy_atom_ang": 0.4, "binding_energy_eV": {"r²SCAN": 537.14, "HSE06": 537.11, "PBEsol": 537.14}, "shifts": [{"from": "the substrate's own line", "eV": {"r²SCAN": 1.94, "HSE06": 1.91, "PBEsol": 1.79}, "initial-state_part_in_r²SCAN_eV": 0.56, "final-state_part_in_r²SCAN_eV": 1.38}], "in_r²SCAN": {"bader_charge_without_and_with_the_hole_e": [-1.4, -0.93], "correction_for_the_hole's_images_already_included_eV": 2.57}}], "agreement_of_the_functionals": {"shifts_whose_sign_they_agree_on": 4, "shifts_whose_sign_they_disagree_on": 0, "other_shifts_within_0.1_eV_of_zero_in_one_or_more": 3, "their_mean_span": "0.06 eV, or 6% of the shifts' mean size"}, "clean_face's_top_atoms'_binding_energies_in_r²SCAN_eV": ["O bonded to H and Hf, 0.0 Å deep: 535.96", "Hf bonded to 7 O, 1.9 Å deep: 21.28", "Hf bonded to 7 O, 2.2 Å deep: 21.59", "O bonded to H and 2 Hf, 0.6 Å deep: 536.22", "O bonded to 3 Hf, 1.3 Å deep: 534.75", "O bonded to 3 Hf, 1.2 Å deep: 535.15", "Hf bonded to 6 O, 1.9 Å deep: 21.52", "O bonded to 4 Hf, 2.8 Å deep: 535.51", "O bonded to 3 Hf, 2.0 Å deep: 534.75", "O bonded to 3 Hf, 1.7 Å deep: 535.11", "O bonded to 3 Hf, 3.2 Å deep: 535.19"], "structure": {"about": "In Å, with z along the outward normal. The atoms with lines are numbered, and the rest of the species and the slab's nearest atoms follow.", "cell_ang": [[11.87, 0.0, 0.0], [-4.945, 11.033, 0.0], [0.0, 0.0, 24.0]], "atoms": ["Al1 0.00 0.00 0.00", "C2 1.06 -1.75 0.23", "C3 -0.69 0.14 1.85", "Hf4 0.89 -1.96 -2.35", "O5 0.41 0.10 -1.91", "Hf6 -1.60 0.52 -2.60", "O7 0.60 1.75 -0.17", "H -1.65 -0.06 -0.68", "H 0.42 -2.37 0.87", "H 1.76 -1.24 0.91", "H 1.75 -2.46 -0.26", "H 0.10 0.24 2.60", "H -1.35 1.01 1.98", "H -1.28 -0.73 2.14", "H 0.46 2.40 0.52", "H -2.65 -1.79 -0.70", "O -3.56 -0.03 -2.40", "O 0.94 -2.15 -4.39", "O 2.01 -3.75 -2.51", "O 2.92 -1.36 -2.30", "O -1.18 -1.48 -3.15", "O -2.66 2.33 -2.26", "O -0.36 -3.54 -1.71", "Hf 1.40 2.12 -2.11", "O -1.95 0.52 -4.73", "O -0.36 2.13 -3.34", "O 3.74 -3.80 -0.56", "O 0.33 4.02 -1.72", "O 2.37 1.09 -3.65", "O 3.18 1.27 -1.20", "O -3.19 -2.46 -1.16", "H 4.53 -3.82 -0.01", "H 3.67 1.99 -0.73", "H 2.96 -5.34 -0.77", "Hf 4.00 -3.18 -2.48", "Hf -0.80 -1.35 -5.26", "Hf -4.70 1.78 -2.44", "Hf -2.11 -3.46 -2.78"]}, "run_times": ["the ground state of a slab in VASP, in PBEsol and then r²SCAN and then HSE06, with its answer to a field (136 atoms): 2,570 s on 16 vCPUs (Intel Xeon).", "a core hole of a slab in VASP, in PBEsol and then r²SCAN and then HSE06, 7 runs (136 atoms): 1,731 to 2,754 s each on 16 vCPUs (AMD EPYC, Intel Xeon)."]}